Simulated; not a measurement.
{"formula": "PdSe", "space_group": "P4_2/mbc", "property": "the gap in a hybrid made for molecules, with unscreened exchange at long range", "method": {"name": "a long-range corrected hybrid, starting from the crystal as relaxed in r²SCAN", "program": "dft", "settings": {"hybrid": "LC-wPBE"}, "run_in": "LC-ωPBE", "as_run": ["The DFT code calculated the crystal as relaxed in r²SCAN, with no atom moved, in LC-ωPBE, which has no exact exchange at short range and 100% at long range, on PBE."], "in_general": "CAM-B3LYP (Yanai et al., 2004) and LC-ωPBE (Vydrov and Scuseria, 2006) lack a crystal's screening. Spin–orbit coupling and zero-point motion are left out. Allowing for those, in our tests CAM-B3LYP's gaps were 1 to 3 eV too wide in semiconductors and main-group oxides, and LC-ωPBE's 4 to 5, reaching 5 and 7 with partly filled d shells. CAM-B3LYP was within about 1 eV in alkali halides and alkaline-earth fluorides. The DFT code gives the levels and the moments. Our own scripts find the band edges, taking levels between the k-mesh's points from a like hybrid of shorter range."}, "notes": ["The DFT code calculated the crystal as relaxed in r²SCAN, with no atom moved, in LC-ωPBE, which has no exact exchange at short range and 100% at long range, on PBE."], "values": {"band_gap_by_LC-ωPBE_in_eV": 5.16}, "structure": {"cell": {"a": 11.688, "c": 7.057}, "sites": [["Pd", "8g", 0.1128, 0.6128, 0.25], ["Pd", "8h", 0.0448, 0.1303, 0], ["Pd", "8h", 0.2314, 0.3578, 0], ["Se", "8g", 0.4036, 0.9036, 0.25], ["Se", "16i", 0.1103, 0.823, 0.2245]], "relaxed_in": "r²SCAN", "starting_structure": "a measured one from the Crystallography Open Database"}, "notes_on_the_results": {"notes": ["Band gap (LC-ωPBE): 5.16 eV, indirect, from Z to a point near k = (0.47, 0, 0.5). At their nearest, the two edges' k-points lie 0.25 Å⁻¹ apart. The least direct gap is 5.24 eV, at a point near k = (0.42, 0, 0.5). r²SCAN's own gap is 0.35 eV, from Γ to a point near k = (0.47, 0, 0.5), and its least direct gap is 0.50 eV. Here k is in the reciprocal axes of the conventional cell."]}, "run_times": {"this_calculation": ["LC-ωPBE single point (48 atoms, 4 k-points): 3.2 min on 32 vCPUs (AMD EPYC).", "The DFT code, double-range-separated hybrid single point with band energies (48 atoms, 4 k-points, bands at 9 k-points): 8.3 min on 32 vCPUs (AMD EPYC).", "Together these used 6.1 vCPU-hours."]}}